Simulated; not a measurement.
{"formula": "Cs3MnI5", "space_group": "I4/mcm", "property": "electric field gradients and quadrupole couplings", "method": {"name": "r²SCAN+U+rVV10 (U = 1.7 eV on Mn)", "program": "dft", "known_error": "In our tests on 74 crystals, none a known magnet or with a U, 83 quadrupole couplings lay typically 10% from the measured ones, but small ones can be far off, and in four salts with nearly degenerate d orbitals Fe's Mössbauer splittings were mostly 1.6 to 3 times too large."}, "notes": ["The gradients are for atoms at rest. Vzz is the tensor's principal value of largest size. A coupling is the size of eQVzz/h, for the isotope's tabulated quadrupole moment Q (Stone, IAEA, INDC(NDS)-0833, 2021). A site's number counts its element's sites in the structure's order.", "Spin–orbit coupling is left out, which can move the gradients at and beside I. In our tests it moved some heavy elements' by next to nothing, and Bi's in Bi₂Se₃ by over half.", "The gradients are those of the magnetic state, whose order, uneven filling of the orbitals or slight distortion can give a site a gradient or an asymmetry that the structure's symmetry forbids. Where it makes a site's atoms differ, the largest is given. An NQR line leaves out the hyperfine field of that order, which would split it.", "The remaining notes are on the crystal's structure and ground state.", "In our tests on five chlorides and bromides, the gap in r²SCAN with a U was up to 1.5 eV too narrow.", "With spin–orbit coupling a gap in r²SCAN+U+rVV10 is usually too narrow, so it needn't be nearer the real one than the gap without.", "r²SCAN+U+rVV10 can choose the wrong magnetic order, or give one to a crystal that really has none."], "caution": "The crystal's structure or ground state is in some doubt; see the notes after the results.", "structure": {"cell": {"a": 10.031, "c": 16.565}, "sites": [["Cs", "4a", 0, 0, 0.25], ["Cs", "8h", 0.1512, 0.6512, 0], ["Mn", "4b", 0, 0.5, 0.25], ["I", "4c", 0, 0, 0], ["I", "16l", 0.1524, 0.6524, 0.3478]], "relaxed_in": "r²SCAN+U+rVV10 (U = 1.7 eV on Mn)", "starting_structure": "a calculated one from the Materials Project"}, "values": {"sites": {"Cs1": {"Vzz_1e21_V_per_m2": -2.02, "asymmetry": 0.0, "isotope": "133Cs", "quadrupole_coupling_size_MHz": 0.167, "highest_NQR_line_MHz": 0.036}, "Cs2": {"Vzz_1e21_V_per_m2": -5.76, "asymmetry": 0.3, "isotope": "133Cs", "quadrupole_coupling_size_MHz": 0.478, "highest_NQR_line_MHz": 0.101}, "Mn": {"Vzz_1e21_V_per_m2": -0.67, "asymmetry": 0.0, "isotope": "55Mn", "quadrupole_coupling_size_MHz": 5.31, "highest_NQR_line_MHz": 1.59}, "I1": {"Vzz_1e21_V_per_m2": 1.52, "asymmetry": 0.0, "Vzz_axis": "along c", "isotope": "127I", "quadrupole_coupling_size_MHz": 25.3, "highest_NQR_line_MHz": 7.59}, "I2": {"Vzz_1e21_V_per_m2": 20.8, "asymmetry": 0.05, "Vzz_axis": "towards a neighbouring Mn", "isotope": "127I", "quadrupole_coupling_size_MHz": 346, "highest_NQR_line_MHz": 104}}}, "ground_state": {"method": "r²SCAN+U+rVV10", "program": "dft", "energy_above_hull_meV_per_atom": 0, "magnetic_order": "ferromagnetic", "kind_of_order_is_decided_in_this_method": false}, "notes_on_the_results": {"notes": ["By Löwdin's projections, I1's p orbital along the axis of Vzz holds 1.83 electrons, and the two across it 1.80 each on average; I2's p orbital along the axis of Vzz holds 1.74 electrons, and the two across it 1.84 each on average. These counts move charge from anions to cations, so they compare only between sites with like neighbours, and to about 0.03 electron. In our tests an imbalance of under 0.2 electron followed the gradient poorly.", "The remaining notes are on the crystal's structure and ground state.", "The magnetic order is undecided, since the lowest states are too close to rank with confidence. The spins lie 7.1 Å or more apart and hardly couple, so they would be paramagnetic at all but the lowest temperatures.", "The gap depends on the order: in r²SCAN+U+rVV10 and on the same k-points, another state, with opposed spins and no net moment, has a gap that is 0.14 eV wider."]}, "run_times": {"this_property": ["r²SCAN+U+rVV10 single point with electric field gradients (18 atoms, 75 k-points, spin-polarised): 70 s on 16 vCPUs (AMD EPYC).", "r²SCAN+U+rVV10 single point (18 atoms, 75 k-points, spin-polarised): 52 s on 16 vCPUs (AMD EPYC).", "Together these used 33 vCPU-minutes."]}}